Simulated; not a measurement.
{"formula": "Rb6AuI2Cl3", "space_group": "C2/m", "property": "Mössbauer parameters", "of": {"nucleus": "197Au"}, "method": {"name": "r²SCAN+rVV10", "program": "dft", "known_error": "Those of linear gold(I) were 11 to 38% too small, and those of square-planar gold(III) up to 1.9 mm/s off, most of all where the measured one is near zero."}, "notes": ["Spin–orbit coupling is left out, which can move the gradients at and beside Au and I. In our tests it moved some heavy elements' by next to nothing, and Bi's in Bi₂Se₃ by over half.", "The line was fitted to shifts from −1.47 to +2.45 mm/s, so one outside that range may be further off.", "The remaining notes are on the crystal's structure and ground state.", "In our tests on compounds of Rh, Ir, Pd, Pt or Au with oxygen or a halogen, the gap in r²SCAN+rVV10 was typically 30 to 50% narrower than HSE06's, which may itself be too wide."], "structure": {"cell": {"a": 21.171, "b": 4.826, "c": 9.727, "beta": 103.97}, "sites": [["Rb", "4i", 0.1596, 0, 0.6001], ["Rb", "4i", 0.1693, 0, 0.0633], ["Rb", "4i", 0.4929, 0, 0.2553], ["Au", "2a", 0, 0, 0], ["I", "4i", 0.334, 0, 0.6685], ["Cl", "2c", 0, 0, 0.5], ["Cl", "4i", 0.3323, 0, 0.1658]], "relaxed_in": "r²SCAN+rVV10", "starting_structure": "a calculated one from the Alexandria database"}, "values": {"sites": {"Au": {"isomer_shift_mm_per_s": null, "quadrupole_splitting_mm_per_s": 0.34, "Vzz_1e21_V_per_m2": 3.12, "asymmetry": 0.42, "Vzz_axis": "at 48° to its shortest bond (to Rb)"}}}, "ground_state": {"method": "r²SCAN+rVV10", "program": "dft", "energy_above_hull_meV_per_atom": 35, "magnetic_order": "none"}, "notes_on_the_results": {"notes": ["The parameters are for atoms at rest. Velocities are for the γ ray of 77.3 keV. The splitting has the sign of eQVzz, for the ground level's tabulated quadrupole moment Q of +547 mb (Stone, IAEA, INDC(NDS)-0833, 2021).", "At Au the isomer shift comes out as +8.42 mm/s.", "By Löwdin's projections in the DFT code, Au's d orbitals hold 9.96 electrons, and dxy + dx²−y² − (dxz + dyz)/2 − dz² is 0.00, with z along the axis of Vzz. These counts move charge from anions to cations, so they compare only between sites with like neighbours, and to about 0.03 electron. A positive imbalance makes Vzz more positive, but uneven p orbitals, which aren't counted, often outweigh it.", "The isomer shift is against a source in Pt, from the density at the nucleus by a straight line that is fitted to the measured shifts of 12 sites. It misses those by nearly a fifth of their range, so the shift isn't given as a value."]}, "run_times": {"this_property": ["r²SCAN+rVV10 single point with electric field gradients (12 atoms, 96 k-points): 32 s on 4 vCPUs (Intel Xeon).", "r²SCAN+rVV10 single point (12 atoms, 96 k-points): 15 s on 16 vCPUs (Intel Xeon).", "Together these used 6.1 vCPU-minutes."]}}